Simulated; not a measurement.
{"formula": "SiO2", "space_group": "Cc", "property": "point defect", "of": {"defect": "C on O's site", "site": ["O", "4a", 0.4402, 0.4433, 0.0183]}, "method": {"name": "r²SCAN supercell at one k-point, searched from several starting structures in PBEsol, corrected for its size, and set against HSE06's band edges", "program": "VASP 6.6.1, with our DFT code for the band edges and the permittivity, and pydefect 0.10.1 for the correction", "known_error": "Twenty-four acceptors' levels were 0.26 eV from measured ones on average, and mostly too deep; formation energies were 0.5 eV off for Schottky and Frenkel pairs, nearly all in halides, and a like calculation of neutral oxygen vacancies was 0.8 eV off."}, "notes": ["Charges from +2 to −2 were calculated, in a supercell of 48 atoms whose images lie 9.6 Å apart. There, at one mean-value k-point, away from Γ, VASP relaxed 18 defect structures with PBEsol, and then, with r²SCAN, the best at each charge that the defect held. A relaxation stops, often at its first step in the second functional, once it is predicted to gain under 4 meV more in the first or 8 meV in the second, and that gain is counted. One that runs out of steps may have up to 50 meV left. The size correction (after Kumagai and Oba) uses a static permittivity of 3.7 to 3.9 by axis. Of two sites it is on the one that is lowest at a charge of −2, by 0.14 eV in PBEsol. Its other charges were started only there, and on another site its levels may differ. Of the four sites that O has, only three were calculated.", "Each charge's spin was chosen at a k-point that splits degenerate levels, and in PBEsol unless another came close there, so a higher one may be the true one. Only the nearest neighbours are listed, so longer bonds may be left out.", "The remaining notes are on the crystal's structure and ground state.", "The gap in r²SCAN is typically 20 to 30% too narrow, by our tests."], "caution": "Some of these results are doubtful; see the notes after them.", "values": {"stable_charges": null, "transition_levels": null, "formation_energy_with_fermi_level_at_valence_band_top_eV": null, "formation_energy_with_fermi_level_in_mid_gap_eV": null}, "structure": {"cell": {"a": 5.053, "b": 8.613, "c": 8.282, "beta": 91.94}, "sites": [["Si", "4a", 0, 0.1262, 0], ["Si", "4a", 0.0026, 0.2096, 0.6257], ["O", "4a", 0.2995, 0.1562, 0.0661], ["O", "4a", 0.301, 0.2705, 0.6041], ["O", "4a", 0.4402, 0.4433, 0.0183], ["O", "4a", 0.4624, 0.328, 0.313]], "relaxed_in": "r²SCAN", "starting_structure": "a calculated one from the Materials Project"}, "ground_state": {"method": "r²SCAN", "program": "our DFT code", "energy_above_hull_meV_per_atom": 8, "magnetic_order": "none"}, "notes_on_the_results": {"notes": ["The band edges are HSE06's, by our DFT code, 7.5 eV apart. Aligned by the mean electrostatic potential, HSE06's valence-band top lies 0.88 eV below r²SCAN's, and its conduction-band bottom 0.27 eV above r²SCAN's, whose gap is 6.35 eV with the supercell's settings. Unless it is said below, a deep level stays put while those edges move, so its depth changes by that edge's shift.", "The defect's levels aren't settled, since at a charge of +2 the whole cell rearranged. Started from the same rearrangement, the perfect supercell gains nothing that matters in PBEsol, so the rearrangement is the defect's own, and reaches too far for this cell.", "The study goes on without counting those runs of the defect, so none of the numbers below is settled. That leaves no calculated state at a charge of +2, though one there may be stable. It may lie far lower, so any formation energy below may be far too high, and any charge beyond those that were calculated is a guess. As the Fermi level rises through the gap, the defect's charge goes from +1 to 0, then −1, then −2. (+1/0) lies 1.28 eV above the valence-band top and 6.22 eV below the conduction-band bottom. (0/−1) lies 5.14 eV above the valence-band top and 2.36 eV below the conduction-band bottom. (−1/−2) lies 7.16 eV above the valence-band top and 0.34 eV below the conduction-band bottom.", "At a charge of −2, it has 2 Si at 1.70 Å, where O had 2 Si at 1.61 Å, and lies 0.5 Å off the site. At a charge of −1, with one unpaired electron and 83% of the atoms' spin on one C, it has 2 Si at 1.75 Å, where O had 2 Si at 1.61 Å, and lies 0.5 Å off the site. At a charge of 0, with two unpaired electrons and 83% of the atoms' spin on one C, it has 2 Si at 1.79 Å, where O had 2 Si at 1.61 Å. At a charge of +1, with one unpaired electron and 85% of the atoms' spin on one C, it has 2 Si at 1.86 Å, where O had 2 Si at 1.61 Å, and lies 0.3 Å off the site.", "Formation energy, not settled: 3.91 eV with the Fermi level in mid-gap (2.63 eV at the valence-band top and 1.21 eV at the conduction-band bottom), under the conditions of growth that favour the defect most, with chemical potentials, counted from the elements at 0 K, of 0.00 eV for C and −4.22 eV for O, in equilibrium with elemental C and solid SiC from the Materials Project.", "At a charge of −1 the defect can capture a hole from the valence-band top, which frees 5.14 eV. Its luminescence isn't settled, since its levels aren't, so these numbers are only for information. The atoms then move, by 2.0 amu^½ Å in mass-weighted distance, and give 1.30 eV to phonons, so the emission peaks at 3.84 eV. Of that relaxation, 0.44 eV is the correction for the cell's size, mostly for the ions' polarisation beyond it. The motion and its forces are only those within the cell. By the forces that set off that motion, the phonons' mean energy is 86 meV, and so the Huang–Rhys factor is 15. That makes the band 0.79 eV wide at half its height in the cold, and 0.82 eV at 300 K. The two states' parabolas cross 2.8 eV up, which is the classical barrier to capture without light. Any error in HSE06's gap passes into these energies.", "At a charge of +2 at least one starting structure didn't settle, or rearranged the whole cell, and is left out. It didn't settle on every site, so a lower one may have been missed.", "These further numbers aren't settled. A state at a charge of +2 isn't counted, since the whole cell rearranged. If it is counted, then by r²SCAN's own states, at +2, +1, 0, −1 and −2, (+2/+1) lies 1.27 eV above the valence-band top.", "The remaining notes are on the crystal's structure and ground state.", "The crystal lies 8 meV per atom above another structure of this formula, a measured one (COD 9005017) in space group P3_221."]}, "run_times": {"this_property": ["Our DFT code, r²SCAN single point (12 atoms, 48 k-points): 7 s on 4 vCPUs (AMD EPYC).", "Our DFT code, HSE06 single point with band energies (12 atoms, 30 k-points, bands at 1 k-point): 33 s on 16 vCPUs (AMD EPYC).", "Our DFT code, r²SCAN single point with band energies (12 atoms, 108 k-points, bands at 4 k-points): 13 s on 4 vCPUs (AMD EPYC).", "Our DFT code, r²SCAN DFPT Γ-point phonons, permittivity and Born charges with their ground state (12 atoms, 48 k-points, further k-points of its own for the field's response): 19 s on 16 vCPUs (AMD EPYC).", "pydefect, finite-size charge corrections, 18 runs: 2 to 3 s each on 4 vCPUs, summing to 38 s.", "Its runs, timed or not, include those on the perfect crystal, and any on an element, but not those behind its hull of competing phases."]}}